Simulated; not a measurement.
{"formula": "CuZnCr4Se8", "space_group": "F-43m", "property": "plasma frequency and Fermi velocity", "method": {"name": "r²SCAN", "program": "The DFT code and BoltzTraP2 26.3.1", "known_error": "In our tests on 28 metals, its plasma frequencies missed the measured ones by 13% in the median and were mostly too high, most of all in the magnets Fe and FeSn, at 1.7 and 2.6 times the measured."}, "notes": ["BoltzTraP2 interpolated the bands from 35 irreducible k-points. The sums over the Fermi surface are at 300 K, without spin–orbit coupling. The plasma frequency is Drude's, unscreened. All electrons are taken to have one mean free path λ, which isn't calculated. Correlations that make electrons heavier are left out.", "These are the figures of the magnetic order that is given, and can change much with that order.", "The remaining notes are on the crystal's structure and ground state.", "Without a U, r²SCAN can turn an insulating sulfide or selenide with moments into a metal, as r²SCAN did GaV₄S₈ in our tests, though most such metals had no gap in HSE06 either.", "r²SCAN can give a metal moments that are too large, or that the real one lacks, and can choose the wrong order."], "values": {"plasma_frequency_eV": 1.69, "rms_fermi_velocity_1e5_m_per_s": 2.51, "resistivity_times_mean_free_path_1e-16_ohm_m2": 45.1, "spin_polarisation_of_current_percent": 55}, "structure": {"cell": {"a": 10.459}, "sites": [["Cu", "4a", 0, 0, 0], ["Zn", "4c", 0.25, 0.25, 0.25], ["Cr", "16e", 0.6265, 0.6265, 0.6265], ["Se", "16e", 0.3843, 0.3843, 0.3843], ["Se", "16e", 0.8677, 0.8677, 0.8677]], "relaxed_in": "r²SCAN", "starting_structure": "a calculated one from the Materials Project"}, "ground_state": {"method": "r²SCAN", "program": "dft", "energy_above_hull_meV_per_atom": 5, "magnetic_order": "ferromagnetic"}, "notes_on_the_results": {"notes": ["The mean plasma frequency is 1.49 eV for the majority spin and 0.80 eV for the minority spin, which add in squares. In these sums the two spins have 0.30 and 0.06 states per eV and atom, with root-mean-square velocities of 2.41 and 2.98 × 10⁵ m/s. With one relaxation time, the current's spin polarisation is 55%, in favour of the majority spin.", "The remaining notes are on the crystal's structure and ground state.", "The ground state's Fermi level lies about 0.3 eV below a gap of about 0.6 eV, with 1 hole between them for every 14 atoms."]}, "run_times": {"this_property": ["r²SCAN single point with band energies, 3 runs (14 atoms, 8×8×8 k-mesh, spin-polarised): from 27 s (bands at 20 k-points) to 2.4 min (bands at 320 k-points) on 16 vCPUs (AMD EPYC), summing to 3.3 min.", "BoltzTraP2, band interpolation and Boltzmann transport, 2 runs (14 atoms, 7 bands): 3 s (20 irreducible k-points) and 4 s (35 irreducible k-points) on 4 vCPUs (AMD EPYC).", "Together these used 53 vCPU-minutes."]}}